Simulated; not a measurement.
{"formula": "Ba4YNp3O12", "space_group": "C2/m", "property": "refractive index and optical absorption", "method": {"name": "r²SCAN by independent particles, moved to HSE06's gap, without excitons, local fields, phonons or spin–orbit coupling", "program": "dft", "known_error": "We have no test on magnets, and in our tests on 54 other crystals with direct gaps over 1.2 eV, it missed the refractive index measured below the gap by 3% on average."}, "notes": ["Spin–orbit coupling, which is left out, splits a partly filled f shell, and may change the gap and this spectrum markedly.", "The onsets share the error of HSE06's gap. We have no test on such magnets, and in our tests on four magnetic dioxides of actinides HSE06 missed the measured gap by 0.3 eV on average.", "Coordinates of k are in the reciprocal axes of the conventional cell.", "The remaining notes are on the crystal's structure and ground state.", "A partly filled 5f shell has several states in r²SCAN, and a calculation can end in one that is up to 0.1 eV per atom above the lowest, with another gap and another ranking of the magnetic orders. An order of the 5f electrons can distort a crystal far more here than it really does: in our tests it strained a cubic one by 3.5%.", "The ground state's moments on neptunium are the spins alone, without the orbital moments that spin–orbit coupling brings. The real moments on neptunium, and their order, may be quite different, or they may vanish.", "r²SCAN puts the filled 5f levels of neptunium too high and the empty ones too low, so the real gap may be much wider than r²SCAN's, as it was by 1.5 to 2 eV in our tests of three dioxides.", "With spin–orbit coupling a gap in r²SCAN is usually too narrow, so it needn't be nearer the real one than the gap without.", "r²SCAN can choose the wrong magnetic order, or give one to a crystal that really has none."], "caution": "Some of these results are doubtful; see the notes after them.", "values": {"refractive_index_at_long_wavelengths": 2.04, "electronic_permittivity": 4.17, "refractive_index_at_589_nm": 2.14, "refractive_index_at_589_nm_by_polarisation": {"at 10° from a": 2.07, "at 46° from c": 2.11, "at 42° from b": 2.23}, "birefringence_at_long_wavelengths": 0.057, "birefringence_at_589_nm": 0.158, "abbe_number": null, "onset_of_direct_absorption_at_1_per_μm_eV": 2.48, "onset_above_band_gap_eV": 0.11, "onset_of_direct_absorption_at_10_per_μm_eV": 2.57, "direct_absorption_at_589_nm_per_μm": 0, "efficiency_of_an_ideal_solar_cell_0.5_μm_thick_by_direct_absorption_percent": 11.1}, "structure": {"cell": {"a": 8.691, "b": 12.443, "c": 7.581, "beta": 124.84}, "sites": [["Ba", "2a", 0, 0, 0], ["Ba", "2b", 0, 0.5, 0], ["Ba", "4f", 0.25, 0.25, 0.5], ["Y", "2c", 0, 0, 0.5], ["Np", "2d", 0, 0.5, 0.5], ["Np", "4e", 0.25, 0.25, 0], ["O", "4g", 0, 0.2849, 0], ["O", "4i", 0.2932, 0, 0.5625], ["O", "8j", 0.0899, 0.1282, 0.7498], ["O", "8j", 0.1584, 0.3774, 0.7422]], "relaxed_in": "r²SCAN", "starting_structure": "a calculated one from the Alexandria database"}, "ground_state": {"method": "r²SCAN", "program": "dft", "energy_above_hull_meV_per_atom": 21, "magnetic_order": "ferrimagnetic", "kind_of_order_is_decided_in_this_method": false}, "notes_on_the_results": {"notes": ["Every transition is moved up by 1.72 eV, which makes the least direct gap 2.46 eV, as in HSE06. The band gap in HSE06 is 2.37 eV, and without phonons nothing is absorbed between the two.", "The transition across r²SCAN's least direct gap, at the zone-boundary point k = (0.5, 0.5, −0.5), is forbidden or nearly so: its Kane energy 2|p|²/m is under 0.01 eV. No transition at that point up to 3.0 eV higher has a mean Kane energy of 1 eV.", "The polarisations' onsets lie close together: their spread, from where one reaches 1 per μm to where all do, is 0.04 eV.", "Up to 9 eV, the mean ε₂, smoothed by 0.1 eV, has peaks of 1.3 at 2.6 eV and 0.76 at 3.0 eV.", "The mean index rises by 0.3464 from 656 to 486 nm, for an Abbe number of 3.3, which doesn't count, since the crystal absorbs at or near those wavelengths.", "Sunlight (AM1.5G) offers 7.9 mA/cm² above the band gap of 2.37 eV, of which a film 500 nm thick on a mirror, with no reflection at its front, absorbs 5.9 by direct transitions. With only the radiative loss of a perfect absorber with that gap, a film's efficiency would be 11.1%. That is as uncertain as the absorption near the edge.", "The shift exceeds the gap that it corrects, so the strength of the absorption near the edge is uncertain. Where that absorption is strong, the index is uncertain too, even at long wavelengths. In a magnet one shift for all transitions is crude, and those within an ion's own shell, which colour many such crystals, are missing. With Np, spin–orbit coupling could lower the edge by anything from almost nothing to about 1.2 eV, and no value from this spectrum is corrected for that. If p, d or f levels of Np form a band edge, spin–orbit coupling mixes them, which can brighten a weak or forbidden transition, though not one that parity forbids. r²SCAN misplaces the f levels of Np, so the transitions from or to them are unreliable.", "The remaining notes are on the crystal's structure and ground state.", "The crystal's relaxation moved far from the starting structure.", "The crystal's relaxation began in space group Im-3m with 20 atoms in the primitive cell, and didn't keep that symmetry.", "The magnetic order is undecided, since most of the net moment is that of Np spins, alone or in chains or layers, on which the other spins' couplings largely cancel, and no order was obtained that differs only in that these alternate."]}, "run_times": {"this_property": ["HSE06 single point with band energies, 2 runs (20 atoms, 3×3×3 k-mesh, bands at 7 k-points, spin-polarised): 16 to 27 min each on 16 vCPUs (Intel Xeon).", "PBEsol+U single point, 2 runs (20 atoms, 8 k-points, spin-polarised): 24 s to 3.6 min each on 4 vCPUs (Intel Xeon).", "PBEsol+U search for the lowest filling of the orbitals (20 atoms, 8 k-points, spin-polarised, light settings): 2.9 min on 4 vCPUs (Intel Xeon).", "r²SCAN single point with independent-particle optics, 2 runs (20 atoms, 6×6×6 k-mesh, spin-polarised): 8.6 min (1 k-point for the optics, 88 empty bands) and 68 min (129 empty bands, k·p interpolation between the k-points) on 16 vCPUs (Intel Xeon).", "Together these used 33 vCPU-hours."]}}